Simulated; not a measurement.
{"material": "ZrAl₃ on diamond(001)", "family": "contacts to diamond", "design": {"semiconductor": "diamond", "face": "(001)", "contact": "ZrAl3", "termination": null}, "name": "ZrAl₃ on diamond(001)", "semiconductor": "diamond", "semiconductor_face": "(001)", "contact": "ZrAl3", "contact_structure": "relaxed from COD 2100751", "contact_space_group": "I4/mmm", "spin": "none, so any magnetic order is left out", "terminating_element": null, "segregated_element": null, "method": "Periodic cells of alternating semiconductor and contact, each with two interfaces and its own orientation of the contact, which takes the strain. The learned potential PET-MAD chose each cell's endings and arrangement. Our DFT code then relaxed all but the semiconductor's middle in r²SCAN (PAW, 480 eV). A barrier joins r²SCAN's Fermi level to the bulk's HSE06 band edges through the electrostatic potential in that middle, with spin–orbit coupling in the valence edge. It and the interface energy are means of the cell's two interfaces. The interface energy is against the bulk semiconductor and the strained contact, whose strain energy is the learned potential's, at the chemical potentials given, which are in the middle of any range that is left free, and against the pure element for any added atoms. That with no reservoir has each cell at the potentials that favour it least, of those that the two crystals allow. A relaxation has settled once its forces are under 0.12 eV/Å and the next step promises under 0.03 eV, or once they are under 0.35 eV/Å and two steps have gained under 0.03 eV.", "check_against_measurements": {"summary": "This method failed its comparison with measurements on such contacts. Against published hole barriers of 38 contacts on bare or terminated diamond, it was 0.62 eV off (root mean square), and 0.31 eV too high on average. The difference between two contacts or terminations was 0.66 eV off, which ties with the 0.67 eV of predicting none. Compounds and interface energies are unchecked. That comparison came before terminated faces were made to keep their order, and a rerun of most of those cases was no better. The calculated gap is 5.30 eV, against a measured 5.47 (as quoted by Baumann and Nemanich, Journal of Applied Physics 83, 2072, 1998). So these values are this method's, and aren't known to be a real contact's.", "properties": {}}, "notes": ["with one cell, the barrier is that of the arrangement found, and another search could give a different one", "every interface is clean and at 0 K; the search lets the outer 3 to 4 Å of each crystal mix, which for a reactive metal can take up most or all of the contact, as that may be only 11 Å thick", "the search is short and can miss the lowest arrangement, and the barriers have no image lowering or band bending", "the k-mesh is shifted to leave out the zone's centre, so states at a band's very edge aren't sampled; a negative barrier means that the Fermi level lies in the band, and its size is rough", "VASP supplied the band edges' small steps from the k-mesh to the true extrema, and the spin–orbit shift"], "electron_barrier_eV": 4.19, "hole_barrier_eV": 1.1, "hse06_band_gap_eV": 5.3, "interface_energy_J_per_m2": 3.74, "interface_energy_with_no_reservoir_J_per_m2": 4.09, "values_are": "means over the cells", "cells_without_a_result": 0, "barrier_standard_error_eV": 0.14, "barrier_standard_error_is": "from the 0.14 eV by which such a contact's cells usually scatter", "chemical_potentials_against_the_elements_eV": {"C": 0.0, "Zr": -1.06, "Al": -0.35}, "cells": [{"contact_face": "(001)", "contact_strains_percent": [-0.5, -0.5], "area_angstrom2": 31.7, "formula": "C93Al20Zr8", "electron_barrier_eV": 4.19, "hole_barrier_eV": 1.1, "interface_energy_J_per_m2": 3.74, "k_mesh": [6, 6, 1], "largest_force_eV_per_angstrom": 0.242, "relaxation_settled": true, "thickest_mixed_layer_angstrom": 0.0, "contact_atoms": 28, "contact_atoms_over_3.6_angstrom_from_the_semiconductors": 20, "structure_from_the_learned_potential": {"lattice_angstrom": [[2.518, 5.035, 0.0], [-5.035, 2.518, 0.0], [-2.538, 0.059, 31.859]], "species": ["Al", "Al", "Al", "Al", "Al", "Al", "Zr", "Zr", "C", "C", "C", "C", "C", "C", "C", "C", "C", "C", "C", "C", "C", "C", "C", "C", "C", "C", "C", "C", "C", "C", "C", "C", "C", "C", "C", "C", "C", "C", "C", "C", "C", "C", "C", "C", "C", "C", "C", "C", "C", "C", "C", "C", "C", "C", "C", "C", "C", "C", "C", "C", "C", "C", "C", "C", "C", "C", "C", "C", "C", "C", "C", "C", "C", "C", "C", "C", "C", "C", "C", "C", "C", "C", "C", "C", "C", "C", "C", "C", "C", "C", "C", "C", "C", "C", "C", "C", "C", "C", "C", "C", "C", "Zr", "Zr", "Al", "Al", "Al", "Al", "Al", "Al", "Al", "Al", "Zr", "Zr", "Al", "Al", "Al", "Al", "Zr", "Zr", "Al", "Al"], "cartesian_positions_angstrom": [[-1.857, 1.891, -12.555], [-3.099, 5.629, -12.542], [-0.52, 4.417, -12.528], [-4.436, 3.103, -12.513], [-2.45, 3.753, -10.79], [1.243, 5.056, -10.536], [0.081, 2.477, -10.195], [-1.298, 6.332, -9.873], [1.426, 3.806, -8.916], [-1.412, 1.236, -8.924], [-3.38, 3.735, -8.848], [-1.642, 3.803, -8.847], [-3.73, 5.079, -8.046], [1.258, 5.04, -8.045], [-1.308, 2.475, -8.05], [-1.312, 4.987, -7.988], [-3.722, 2.575, -7.97], [0.003, 2.511, -7.154], [-0.026, 5.01, -7.152], [0.021, 0.036, -7.145], [-2.502, 5.073, -7.088], [-2.532, 2.486, -7.075], [0.004, 1.268, -6.228], [-0.003, 3.766, -6.241], [-2.505, 6.318, -6.226], [-0.001, 6.277, -6.224], [-2.526, 3.78, -6.204], [-3.775, 3.78, -5.329], [1.266, 3.774, -5.348], [-1.265, 1.254, -5.342], [-1.261, 3.774, -5.332], [-1.256, 6.286, -5.331], [1.254, 2.515, -4.449], [-1.263, 2.512, -4.451], [1.261, 5.032, -4.452], [-3.771, 2.518, -4.447], [-1.258, 5.033, -4.435], [0.0, 5.036, -3.561], [-2.518, 2.518, -3.561], [-2.518, 5.036, -3.561], [0.0, 0.0, -3.561], [0.0, 2.518, -3.561], [0.0, 6.294, -2.67], [-2.518, 3.777, -2.67], [-2.518, 6.294, -2.67], [0.0, 1.259, -2.67], [0.0, 3.777, -2.67], [1.259, 3.777, -1.78], [-1.259, 1.259, -1.78], [-1.259, 3.777, -1.78], [-1.259, 6.294, -1.78], [-3.777, 3.777, -1.78], [1.259, 5.036, -0.89], [-1.259, 2.518, -0.89], [-1.259, 5.036, -0.89], [-3.777, 2.518, -0.89], [1.259, 2.518, -0.89], [-2.518, 5.036, 0.0], [0.0, 0.0, 0.0], [0.0, 2.518, 0.0], [0.0, 5.036, 0.0], [-2.518, 2.518, 0.0], [-2.518, 6.294, 0.89], [0.0, 1.259, 0.89], [0.0, 3.777, 0.89], [-2.518, 1.259, 0.89], [-2.518, 3.777, 0.89], [-1.259, 3.777, 1.78], [-1.259, 6.294, 1.78], [-3.777, 3.777, 1.78], [1.259, 3.777, 1.78], [-1.259, 1.259, 1.78], [-1.259, 5.036, 2.67], [-3.777, 2.518, 2.67], [1.259, 2.518, 2.67], [1.259, 5.036, 2.67], [-1.259, 2.518, 2.67], [0.0, 2.518, 3.561], [0.0, 5.036, 3.561], [-2.518, 2.518, 3.561], [-2.518, 5.036, 3.561], [0.0, 0.0, 3.561], [-0.005, 1.251, 4.432], [-2.502, 3.777, 4.454], [-0.02, 6.301, 4.445], [-2.534, 6.296, 4.46], [0.006, 3.775, 4.462], [-3.745, 3.764, 5.304], [-1.299, 1.275, 5.307], [-1.288, 6.307, 5.361], [-1.232, 3.762, 5.368], [1.253, 3.774, 5.381], [-3.842, 2.564, 6.189], [-1.212, 2.472, 6.202], [1.212, 5.084, 6.267], [-1.262, 5.034, 6.267], [-3.735, 4.985, 6.278], [-0.029, 2.145, 7.062], [0.038, 0.396, 7.069], [-0.03, 5.202, 7.142], [-2.496, 4.881, 7.147], [-2.552, 2.48, 8.088], [1.303, 3.864, 8.418], [-1.28, 5.018, 8.758], [0.025, 1.33, 9.007], [-1.848, 6.895, 10.731], [-0.637, 3.26, 10.747], [0.663, 5.718, 10.761], [-3.152, 4.436, 10.773], [1.278, 3.822, 12.903], [-2.502, 2.562, 12.91], [-1.24, 5.08, 12.993], [0.018, 1.305, 12.969], [-0.611, 3.185, 15.038], [-1.872, 6.972, 15.04], [0.655, 5.709, 15.038], [-3.133, 4.448, 15.039], [-1.235, 5.077, 17.082], [0.025, 1.303, 17.105], [1.281, 3.82, 17.172], [-2.495, 2.56, 17.179]]}, "structure_relaxed_in_r2scan": {"lattice_angstrom": [[2.518, 5.035, 0.0], [-5.035, 2.518, 0.0], [-2.512, 0.001, 31.737]], "species": ["Al", "Al", "Al", "Al", "Al", "Al", "Zr", "Zr", "C", "C", "C", "C", "C", "C", "C", "C", "C", "C", "C", "C", "C", "C", "C", "C", "C", "C", "C", "C", "C", "C", "C", "C", "C", "C", "C", "C", "C", "C", "C", "C", "C", "C", "C", "C", "C", "C", "C", "C", "C", "C", "C", "C", "C", "C", "C", "C", "C", "C", "C", "C", "C", "C", "C", "C", "C", "C", "C", "C", "C", "C", "C", "C", "C", "C", "C", "C", "C", "C", "C", "C", "C", "C", "C", "C", "C", "C", "C", "C", "C", "C", "C", "C", "C", "C", "C", "C", "C", "C", "C", "C", "C", "Zr", "Zr", "Al", "Al", "Al", "Al", "Al", "Al", "Al", "Al", "Zr", "Zr", "Al", "Al", "Al", "Al", "Zr", "Zr", "Al", "Al"], "cartesian_positions_angstrom": [[-1.891, 1.894, -12.539], [-3.153, 5.658, -12.54], [-0.565, 4.419, -12.523], [-4.48, 3.132, -12.525], [-2.524, 3.778, -10.786], [1.259, 5.032, -10.537], [-0.008, 2.519, -10.206], [-1.256, 6.292, -9.92], [1.414, 3.798, -8.928], [-1.419, 1.236, -8.926], [-3.37, 3.741, -8.828], [-1.666, 3.812, -8.829], [-3.718, 5.074, -8.041], [1.257, 5.034, -8.049], [-1.319, 2.48, -8.041], [-1.311, 4.975, -7.97], [-3.728, 2.577, -7.972], [-0.001, 2.514, -7.169], [-0.019, 5.005, -7.147], [0.016, 0.03, -7.148], [-2.508, 5.069, -7.078], [-2.532, 2.487, -7.079], [-0.002, 1.267, -6.243], [-0.002, 3.765, -6.245], [-2.514, 6.321, -6.223], [-0.005, 6.269, -6.224], [-2.516, 3.778, -6.2], [-3.78, 3.781, -5.334], [1.257, 3.781, -5.346], [-1.26, 1.252, -5.343], [-1.256, 3.776, -5.332], [-1.258, 6.295, -5.33], [1.26, 2.523, -4.449], [-1.258, 2.515, -4.451], [1.258, 5.033, -4.452], [-3.781, 2.518, -4.446], [-1.257, 5.036, -4.446], [0.0, 5.036, -3.561], [-2.518, 2.518, -3.561], [-2.518, 5.036, -3.561], [0.0, 0.0, -3.561], [0.0, 2.518, -3.561], [0.0, 6.294, -2.67], [-2.518, 3.777, -2.67], [-2.518, 6.294, -2.67], [0.0, 1.259, -2.67], [0.0, 3.777, -2.67], [1.259, 3.777, -1.78], [-1.259, 1.259, -1.78], [-1.259, 3.777, -1.78], [-1.259, 6.294, -1.78], [-3.777, 3.777, -1.78], [1.259, 5.036, -0.89], [-1.259, 2.518, -0.89], [-1.259, 5.036, -0.89], [-3.777, 2.518, -0.89], [1.259, 2.518, -0.89], [-2.518, 5.036, 0.0], [0.0, 0.0, 0.0], [0.0, 2.518, 0.0], [0.0, 5.036, 0.0], [-2.518, 2.518, 0.0], [-2.518, 6.294, 0.89], [0.0, 1.259, 0.89], [0.0, 3.777, 0.89], [-2.518, 1.259, 0.89], [-2.518, 3.777, 0.89], [-1.259, 3.777, 1.78], [-1.259, 6.294, 1.78], [-3.777, 3.777, 1.78], [1.259, 3.777, 1.78], [-1.259, 1.259, 1.78], [-1.259, 5.036, 2.67], [-3.777, 2.518, 2.67], [1.259, 2.518, 2.67], [1.259, 5.036, 2.67], [-1.259, 2.518, 2.67], [0.0, 2.518, 3.561], [0.0, 5.036, 3.561], [-2.518, 2.518, 3.561], [-2.518, 5.036, 3.561], [0.0, 0.0, 3.561], [-0.0, 1.26, 4.426], [-2.492, 3.775, 4.445], [-0.026, 6.294, 4.448], [-2.528, 6.293, 4.467], [0.011, 3.778, 4.464], [-3.743, 3.768, 5.303], [-1.292, 1.265, 5.303], [-1.29, 6.306, 5.372], [-1.228, 3.76, 5.367], [1.258, 3.776, 5.39], [-3.838, 2.567, 6.19], [-1.202, 2.467, 6.189], [1.22, 5.091, 6.263], [-1.257, 5.031, 6.273], [-3.74, 4.979, 6.263], [-0.038, 2.112, 7.048], [0.034, 0.406, 7.049], [-0.021, 5.191, 7.148], [-2.496, 4.877, 7.147], [-2.517, 2.521, 8.139], [1.257, 3.771, 8.427], [-1.257, 5.037, 8.757], [-0.002, 1.255, 9.006], [-1.875, 6.853, 10.744], [-0.644, 3.214, 10.744], [0.635, 5.663, 10.76], [-3.154, 4.405, 10.759], [1.259, 3.776, 12.852], [-2.518, 2.517, 12.851], [-1.258, 5.035, 12.962], [0.0, 1.258, 12.935], [-0.628, 3.14, 14.983], [-1.889, 6.93, 14.983], [0.636, 5.666, 14.974], [-3.153, 4.404, 14.974], [-1.258, 5.035, 16.995], [0.0, 1.259, 17.022], [1.26, 3.776, 17.107], [-2.517, 2.518, 17.106]]}}], "notes_on_the_results": {"notes": ["the search could add or remove atoms at the chemical potentials given, as if from a reservoir, and the interface energy includes what that gained; had the two crystals been their only source, with pure elements left over, the same cells would give 4.09 J/m², or less if those elements reacted in turn"]}, "run_times": ["structure search with the learned potential PET-MAD (121 atoms): 991 s on 16 vCPUs (AMD EPYC).", "r²SCAN relaxation in our DFT code (121 atoms): 143 s on 16 vCPUs (AMD EPYC).", "r²SCAN single point in our DFT code (121 atoms): 232 s on 16 vCPUs (AMD EPYC)."]}